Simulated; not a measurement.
{"formula": "C10H8N2O8", "space_group": "P2_1/c", "property": "Bader charges", "method": {"name": "r²SCAN+rVV10, with Bader's analysis of the density", "program": "our DFT code", "known_error": "In our tests on over 100 crystals, our DFT code's and VASP's mean charges of an element differed by 0.01 e in the median, and by about 0.3 e at most, in perchlorates, where our DFT code's match a calculation with all the electrons."}, "notes": ["Sites are numbered by element in the order of the structure's list, and are given only where an element's atoms differ by 0.05 e or more.", "A Bader charge is not an oxidation state: in a salt it's usually smaller, and in an alloy it also counts how the atoms share the space.", "Our own script averages the atoms' charges, and gives any maximum of the density on a bond between two like atoms of a non-metal or metalloid to those atoms.", "The remaining notes are on the crystal's structure and ground state.", "In a crystal of molecules, the gap in r²SCAN+rVV10 was typically 35 to 45% narrower than by G₀W₀ in our tests."], "structure": {"cell": {"a": 6.757, "b": 10.095, "c": 7.948, "beta": 108.66}, "sites": [["C", "4e", 0.0565, 0.1272, 0.4824], ["C", "4e", 0.1002, 0.6098, 0.9421], ["C", "4e", 0.1532, 0.2482, 0.9473], ["C", "4e", 0.1525, 0.0212, 0.4264], ["C", "4e", 0.3128, 0.075, 0.3548], ["H", "4e", 0.1759, 0.6923, 0.9], ["H", "4e", 0.2491, 0.5255, 0.43], ["H", "4e", 0.3976, 0.5784, 0.3295], ["H", "4e", 0.526, 0.1617, 0.9152], ["O", "4e", 0.1137, 0.1339, 0.972], ["O", "4e", 0.3193, 0.605, 0.4082], ["O", "4e", 0.4182, 0.2047, 0.8087], ["O", "4e", 0.4282, 0.0169, 0.2901], ["N", "4e", 0.307, 0.211, 0.3767]], "relaxed_in": "r²SCAN+rVV10", "starting_structure": "a measured one from the Crystallography Open Database"}, "values": {"mean_charges_e": {"C": 0.6, "H": 0.52, "O": -1.09, "N": -0.73}, "charges_of_unlike_sites_e": {"C1": -0.01, "C2": 0.04, "C3": 1.49, "C4": 0.0, "C5": 1.51, "H1": 0.16, "H2": 0.63, "H3": 0.63, "H4": 0.65, "O1": -1.2, "O2": -1.24, "O3": -0.74, "O4": -1.2}, "mean_basin_volumes_Å3": {"C": 8.0, "H": 2.7, "O": 16.6, "N": 10.1}}, "ground_state": {"method": "r²SCAN+rVV10", "program": "our DFT code", "energy_above_hull_meV_per_atom": 277, "magnetic_order": "none"}, "notes_on_the_results": {"notes": ["The remaining notes are on the crystal's structure and ground state.", "Its volume ends 6% smaller than in the measured structure from which it began. The calculation leaves out thermal and zero-point expansion."]}, "run_times": {"this_property": ["Our DFT code, r²SCAN+rVV10 single point with Bader charges (56 atoms, 90 k-points): 36 s on 16 vCPUs (Intel Xeon)."]}}